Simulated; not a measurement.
{"formula": "CaMg2NpO6", "space_group": "R3", "property": "band gap", "method": {"name": "HSE06, without phonons or spin–orbit coupling", "program": "dft", "known_error": "We have no test on such magnets, and in our tests on four magnetic dioxides of actinides HSE06 missed the measured gap by 0.3 eV on average."}, "notes": ["The least direct gap is taken within one spin.", "Spin–orbit coupling, which is left out, splits a partly filled f shell, and may change this gap markedly.", "Coordinates of k are in the reciprocal axes of the conventional cell.", "The remaining notes are on the crystal's structure and ground state.", "A partly filled 5f shell has several states in r²SCAN, and a calculation can end in one that is up to 0.1 eV per atom above the lowest, with another gap and another ranking of the magnetic orders.", "The ground state's moments on neptunium are the spins alone, without the orbital moments that spin–orbit coupling brings. The real moments on neptunium, and their order, may be quite different, or they may vanish.", "r²SCAN puts the filled 5f levels of neptunium too high and the empty ones too low, so the real gap may be much wider than r²SCAN's, as it was by 1.5 to 2 eV in our tests of three dioxides.", "r²SCAN can choose the wrong magnetic order, or give one to a crystal that really has none."], "values": {"band_gap_eV": 4.11, "gap_type": "indirect", "valence_top_at": "zone-boundary point k = (0.5, 0, 0.5)", "conduction_bottom_at": "zone-boundary point k = (0, 0, 1.5)", "least_direct_gap_eV": 4.18, "least_direct_gap_at": "zone-boundary point k = (0.5, 0, 0.5)", "band_gap_with_spin_orbit_eV": null}, "structure": {"cell": {"a": 5.427, "c": 14.563}, "sites": [["Ca", "3a", 0, 0, 0], ["Mg", "3a", 0, 0, 0.2094], ["Mg", "3a", 0, 0, 0.722], ["Np", "3a", 0, 0, 0.5149], ["O", "9b", -0.0022, 0.3173, 0.1155], ["O", "9b", 0.0679, 0.7054, 0.2739]], "relaxed_in": "r²SCAN", "starting_structure": "a calculated one from the Alexandria database"}, "ground_state": {"method": "r²SCAN", "program": "dft", "energy_above_hull_meV_per_atom": 61, "band_gap_eV": 2.17, "band_gap_with_spin_orbit_eV": 1.83, "magnetic_order": "ferromagnetic"}, "notes_on_the_results": {"notes": ["Both edges belong to the majority spin.", "HSE06 with spin–orbit coupling isn't set up here for magnets. The change that the coupling makes in r²SCAN would leave a gap of 3.77 eV, but what it does to this partly filled shell there needn't hold in HSE06."]}, "run_times": {"this_property": ["HSE06 single point with band energies, 2 runs (10 atoms, 4×4×4 k-mesh, bands at 4 k-points, spin-polarised): 90 s to 1.7 min each on 16 vCPUs (Intel Xeon).", "PBEsol+U single point, 2 runs (10 atoms, 25 k-points, spin-polarised): 6 s each on 4 vCPUs (Intel Xeon).", "PBEsol+U search for the lowest filling of the orbitals (10 atoms, 25 k-points, spin-polarised, light settings): 80 s on 4 vCPUs (Intel Xeon).", "Together these used 57 vCPU-minutes."]}}